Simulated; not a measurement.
{"formula": "CuNiCr4Se8", "space_group": "F-43m", "property": "surface energy and work function", "of": {"face": "(1 1 0)", "terminations": ["Cr2Se4, with CuNiCr2Se4 at 1.83 Å beneath it as cut", "CuNiCr2Se4, with Cr2Se4 at 1.83 Å beneath it as cut"]}, "method": {"name": "r²SCAN on a slab", "program": "dft", "known_error": "In our r²SCAN tests on four faces of Fe and Ni, work functions were 0.25 to 1.0 eV too low, and Fe's mean surface energy matched measurement; other magnets' are untested."}, "notes": ["The slab was started in the crystal's magnetic order, and no other was tried at the face.", "The surface stress is rough: in our test on one face of a metal, it went from 0.8 to 1.9 N/m with the mesh and the thickness.", "The moments are sizes, for each element's outermost atoms, however deep those lie. Each is within a sphere whose radius is about 0.4 of its atom's shortest bond, so a change in that bond at the face changes the value by that alone.", "The cut breaks 10.5 Cr–Se (2.51 to 2.54 Å), 1.3 Cu–Se (2.38 Å) and 1.3 Ni–Se (2.35 Å) bonds per nm², for the two new faces together.", "The slab's two sides differ, so its energy and stress are their means, and any pair of numbers is in the order of the terminations.", "The slab is bare and stoichiometric. A learned potential (PET-OMat) chose its cut and starting positions, from which r²SCAN relaxed it, with its middle held. A reconstruction may have been missed, and no other thickness was tried.", "The remaining notes are on the crystal's structure and ground state.", "Without a U, r²SCAN can turn an insulating sulfide or selenide with moments into a metal, as r²SCAN did GaV₄S₈ in our tests, though most such metals had no gap in HSE06 either.", "r²SCAN can give a metal moments that are too large, or that the real one lacks, and can choose the wrong order."], "caution": "Some of these results are doubtful; see the notes after them.", "values": {"mean_surface_energy_J_per_m2": 0.83, "work_function_eV": [5.58, 5.51], "mean_tensile_surface_stress_averaged_over_directions_N_per_m": 0.3, "outer_atoms_move_out_from_slab_middle_A": [{"Se": 0.11, "Cr": -0.37}, {"Cu": -0.54, "Ni": -1.25, "Cr": -0.31, "Se": 0.13}], "moment_within_spheres_of_topmost_atoms_μB": [{"Cr": 2.63, "Ni": 1.32}, {"Cr": 2.96, "Ni": 1.32}], "their_moment_within_spheres_in_the_crystal_μB": [{"Cr": 2.84, "Ni": 1.22}, {"Cr": 2.84, "Ni": 1.22}]}, "structure": {"cell": {"a": 10.362}, "sites": [["Cu", "4a", 0, 0, 0], ["Ni", "4c", 0.25, 0.25, 0.25], ["Cr", "16e", 0.6259, 0.6259, 0.6259], ["Se", "16e", 0.3811, 0.3811, 0.3811], ["Se", "16e", 0.8676, 0.8676, 0.8676]], "relaxed_in": "r²SCAN", "starting_structure": "a calculated one from the Materials Project", "slab": {"atoms": 42, "thickness_A": 11.0, "surface_cell": {"a": 7.33, "b": 10.36, "gamma": 90.0}}}, "ground_state": {"method": "r²SCAN", "program": "dft", "energy_above_hull_meV_per_atom": 2, "magnetic_order": "ferrimagnetic"}, "notes_on_the_results": {"notes": ["Relaxing moves Ni atoms by up to 1.6 Å, so the values are of a face that has rearranged, and may no longer end as it was cut.", "Another cut of this face gives 0.84 J/m²."]}, "run_times": {"this_property": ["The learned potential PET-OMat, first guess at the structure, which DFT may not use (14 atoms): 9 s on 4 vCPUs (AMD EPYC).", "The learned potential PET-OMat, screening and relaxations of candidate slabs, 3 runs (at most 96 atoms): from 52 s (1 face) to 4.4 min (7 faces) on 16 vCPUs, summing to 7.3 min.", "r²SCAN relaxation in a fixed cell, 5 runs (spin-polarised, cell with vacuum): from 57 s (28 atoms, 25 k-points, 4 steps) to 5.3 min (42 atoms, 20 k-points, 5 steps) on 16 vCPUs (Intel Xeon), summing to 14 min.", "r²SCAN single point, 8 runs (spin-polarised): from 86 s (28 atoms, 64 k-points, cell with vacuum) to 17 min (14 atoms, 704 k-points) on 16 vCPUs (Intel Xeon), summing to 41 min.", "Together these used 17 vCPU-hours.", "These runs were for 5 cuts of its faces together."]}}